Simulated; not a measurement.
{"formula": "KCl", "space_group": "Fm-3m", "property": "the elastic constants, and the bulk, shear and Young's moduli", "method": {"name": "small strains, starting from the crystal as relaxed in MS2", "program": "VASP 6.6.1", "run_in": "MS2", "as_run": ["VASP strained the relaxed crystal, in MS2."], "in_general": "The cell is strained slightly along each independent direction, its atoms are relaxed, and the elastic constants are read from the stresses, in the ground state's own method and magnetic order. The moduli are Hill's means for a dense polycrystal at 0 K. They say how a perfect crystal gives at first, and nothing of when it yields or breaks. Our DFT code, VASP or ABINIT gives the forces and stresses, and our own scripts fit the constants to them. Outside our DFT code they also relax the atoms, and they correct VASP's stress for its cutoff."}, "notes": ["VASP strained the relaxed crystal, in MS2."], "values": {"bulk_modulus_in_GPa": 19, "shear_modulus_in_GPa": 10, "Young's_modulus_in_GPa": 26}, "structure": {"cell": {"a": 6.291}, "sites": [["K", "4a", 0, 0, 0], ["Cl", "4b", 0.5, 0.5, 0.5]], "relaxed_in": "MS2", "starting_structure": "a measured one from the Crystallography Open Database"}, "notes_on_the_results": {"notes": ["Elastic constants in GPa (atoms relaxed under strains of about 1%): C₁₁ = 44.5, C₁₂ = 6.3, C₄₄ = 6.7.", "A polycrystal, by Hill's mean: bulk modulus 19.0 GPa, shear modulus 10.4 GPa, Young's modulus 26.3 GPa, Poisson's ratio 0.27."]}, "run_times": {"this_calculation": ["The learned potential PET-OMat, finite-difference Hessian to precondition DFT's relaxation, 2 runs (2 atoms): 1 s each on 4 vCPUs (Intel Xeon).", "VASP, MS2 relaxation in a fixed cell for the elastic constants, 2 runs (2 atoms, 7×7×7 k-mesh, 1 step): 28 to 30 s each on 4 vCPUs (Intel Xeon).", "Together these used 4.0 vCPU-minutes."]}}